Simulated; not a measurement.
{"property": "migration barrier, by several methods", "host": "GeO2", "host_structure": "α-quartz", "defect": "interstitial B", "charge": 1, "unpaired_electrons": 0, "definition": "The highest point of the lowest path that was found on which the guest can travel without end in at least one direction, counted from the defect's lowest form (a form is a relaxed local minimum), at a fixed charge and spin. As for diffusion in equilibrium, the path needn't pass through that form, though a guest that starts there has to get out of it first. The guest may take a host atom's site while that atom stays beside it (within 3.3 Å for the lowest form, unless the path has a lower one, and about 4.7 Å on the way, or 0.3 Å more in the larger cell). It leaves out the energy to form the defect, and any trapping at others. That path is r²SCAN's, for travel in all three dimensions. A rough first look in r²SCAN tried the charges +3, +1 and −1. This one was taken as the lowest of those over part of the gap. It needn't be the stable one at a given Fermi level.", "in_every_method": "The structures are r²SCAN's, in fixed supercells on the host's r²SCAN lattice, and the other methods' values are at those. A method shares the doubts of those that it builds on. There is no zero-point, thermal or spin–orbit term, and the two functionals have no added dispersion term. The values are for supercells with no spin polarisation, and a state with opposite moments on two parts of the defect can be lower. A charged cell has a uniform background, and no correction, which would nearly cancel in a barrier.", "check_against_measurements": "The only measured barriers of interstitials in oxides were of H, Li and He in TiO₂, SnO₂ and In₂O₃. The methods agreed far better with each other than with those. The search can miss a lower form or path, which no later method would mend, and a measured barrier can include trapping or be along a harder direction.", "methods": [{"method": "r²SCAN", "program": "dft", "how": "Plane-wave PAW DFT, on the host's r²SCAN lattice, with the supercell fixed and all atoms free. Forms were relaxed from many starts and joined by climbing-image elastic bands, in r²SCAN at 420 eV, in 72 sites with one mean-value k-point. The search then went on from its low forms and hops in 243 sites with the Γ point. In all it took 235 relaxations and 221 bands in r²SCAN. r²SCAN's barrier is from single points on the deciding structures, at 520 eV with one mean-value k-point. Those runs were made earlier, and aren't among the times below.", "known_error": "It missed 5 measured barriers in oxides by 0.42 eV on average (at worst 1.16 too low).", "barrier_eV": 2.8}, {"method": "HSE06", "program": "dft", "how": "r²SCAN's value, plus the change from r²SCAN to HSE06 in self-consistent single points, in 72 sites at 520 eV with one mean-value k-point.", "known_error": "It missed 5 measured barriers in oxides by 0.44 eV on average (at worst 1.17 too low).", "barrier_eV": 2.89}, {"method": "RPA+ on r²SCAN's orbitals", "program": "dft", "how": "r²SCAN's value, plus the change from r²SCAN to exact exchange with random-phase correlation and a local short-range correction, evaluated once on r²SCAN's orbitals. That is for the whole cell of 72 sites at 500 eV, without the cores' correlation, at the one k-point (½, ½, 0).", "known_error": "It missed 5 measured barriers in oxides by 0.47 eV on average (at worst 1.16 too low). Another k-point moved its change by up to 0.24 eV in a test with a small gap, and by 0.03 or less in four others.", "barrier_eV": 2.94, "each_run_with_its_scf": ["14.6 minutes on 32 vCPUs, with 20 GiB", "16.0 minutes on 32 vCPUs, with 20 GiB"]}, {"method": "RPA+ on HSE06's orbitals", "program": "dft", "how": "HSE06's value, plus the change from HSE06 to exact exchange with random-phase correlation and a local short-range correction, evaluated once on HSE06's orbitals. That is for the whole cell of 72 sites at 500 eV, without the cores' correlation, at the one k-point (½, ½, 0).", "known_error": "It missed 5 measured barriers in oxides by 0.47 eV on average (at worst 1.16 too low). Other k-points moved its change by up to 0.05 eV in five hops in Si and Ge.", "barrier_eV": 2.96, "each_run_with_its_scf": ["17.1 minutes on 32 vCPUs, with 24 GiB", "17.1 minutes on 32 vCPUs, with 24 GiB"]}, {"method": "CCSD(T) embedded in RPA+", "program": "dft", "how": "The value in RPA+ on HSE06's orbitals, plus the change when coupled cluster with singles, doubles and perturbative triples replaces it for a region around the defect, in the same cell and at the same k-point. It keeps about 8 to 11 virtual natural orbitals for each occupied one, with an MP2 correction for more. The rest of the crystal stays in RPA+.", "known_error": "It missed 5 measured barriers in oxides by 0.46 eV on average (at worst 1.13 too low). A larger region or more virtual orbitals moved it by up to 0.03 eV in five simple closed-shell hops.", "why_null": "It wasn't run, since a region of whole shells, with all the nearest neighbours of the atoms that change, would have over about 48 occupied orbitals, the limit that was set for these machines' memory.", "barrier_eV": null}], "structures": {"about": "r²SCAN's places in the smaller cell, in Å, of the atoms near the change, at the minimum and then at the saddle, where like atoms are paired by nearness. The saddle needn't lie beside the minimum, so the arrows needn't show a single hop, and an atom's periodic image may be nearer to the guest than the place that is shown.", "unit_cell_ang": [[4.986, 0.0, 0.0], [-2.493, 4.318, 0.0], [0.0, 0.0, 5.677]], "supercell_ang": [[9.973, 0.0, 0.0], [-4.986, 8.637, 0.0], [0.0, 0.0, 11.354]], "atoms": ["B 0.00 0.00 0.00 → -0.19 -0.51 1.29", "O -1.19 -0.79 0.24 → -2.88 -0.86 -0.24", "O 0.00 -2.33 2.21 → 0.13 -1.59 2.03", "O 0.56 -0.09 -1.23 → -0.13 -0.21 -1.77", "Ge -1.57 -1.97 1.60 → -2.18 -1.68 1.19", "Ge -2.72 0.26 -0.52 → -1.40 0.05 -0.63", "O 0.40 0.74 1.04 → 0.30 0.72 1.18", "O -2.30 -3.38 0.93 → -2.33 -3.38 0.90", "O -1.63 1.57 -0.98 → -1.89 1.69 -0.82", "O -2.58 -1.17 2.78 → -2.59 -1.25 2.83", "Ge 0.82 -1.60 -2.08 → 0.68 -1.69 -2.27", "Ge 0.83 -1.61 3.58 → 1.02 -1.44 3.62", "Ge -4.45 -1.59 -2.26 → -4.30 -1.62 -2.21", "O -2.76 -1.19 -2.65 → -2.65 -1.36 -2.78", "O -4.44 -2.61 -0.85 → -4.54 -2.85 -0.97", "O 0.61 -2.78 -0.81 → 0.58 -2.66 -0.81", "O -5.16 -0.06 -1.76 → -5.00 -0.09 -1.76", "O 0.15 -0.07 4.02 → 0.38 0.06 4.19", "O 2.46 -1.39 3.02 → 2.66 -1.36 3.07", "O 2.42 -1.45 -2.75 → 2.31 -1.34 -2.74", "O 0.64 -2.67 4.95 → 0.61 -2.73 4.69", "O -5.02 0.78 1.07 → -4.86 0.78 1.07", "O -0.19 -2.01 -3.43 → -0.15 -2.38 -3.63", "O 0.15 0.84 -4.60 → 0.06 0.78 -4.47", "Ge 0.84 2.35 1.53 → 0.89 2.33 1.66", "O -5.04 -2.21 2.03 → -4.96 -2.22 2.00", "O 2.97 -0.98 0.24 → 3.06 -0.91 0.25", "Ge -4.19 -1.51 3.39 → -4.22 -1.56 3.46", "Ge -3.35 -3.89 -0.37 → -3.37 -4.00 -0.40", "O -2.66 1.96 2.04 → -2.53 2.03 2.07", "O 2.99 1.76 -0.80 → 3.09 1.70 -0.81", "O 2.66 -3.61 1.09 → 2.59 -3.52 1.12", "Ge -1.68 2.75 -2.28 → -1.71 2.78 -2.21", "Ge -6.06 0.38 -0.30 → -5.86 0.38 -0.31", "Ge 3.25 -2.05 1.60 → 3.33 -2.01 1.57"]}, "run_times": ["r²SCAN single point, in the DFT code, 2 runs (73 atoms): 8 to 11 s each on 16 vCPUs (AMD EPYC).", "HSE06 single point, in the DFT code, 2 runs (73 atoms): 45 s each on 16 vCPUs (AMD EPYC).", "RPA+ single point on r²SCAN's orbitals, in the DFT code, 2 runs (73 atoms): 877 to 962 s each on 32 vCPUs (AMD EPYC).", "RPA+ single point on HSE06's orbitals, in the DFT code, 2 runs (73 atoms): 1,028 s each on 32 vCPUs (AMD EPYC)."]}